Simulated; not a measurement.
{"formula": "Sc3Pt2In3", "space_group": "P-62m", "property": "electric field gradients and quadrupole couplings", "method": {"name": "r²SCAN", "program": "dft", "known_error": "These runs use's own PAW data, which differ from the ground state's."}, "notes": ["The gradients are for atoms at rest. Vzz is the tensor's principal value of largest size. A coupling is the size of eQVzz/h, for the isotope's tabulated quadrupole moment Q (Stone, IAEA, INDC(NDS)-0833, 2021).", "Spin–orbit coupling is left out, which can move the gradients at and beside Pt and In. In our tests it moved some heavy elements' by next to nothing, and Bi's in Bi₂Se₃ by over half.", "We haven't compared a gradient at Pt with measurement, so the known error doesn't cover it."], "caution": "Some of these results are doubtful; see the notes after them.", "structure": {"cell": {"a": 7.465, "c": 3.355}, "sites": [["Sc", "3f", 0.4218, 0, 0], ["Pt", "2d", "1/3", "2/3", 0.5], ["In", "3g", 0.7664, 0, 0.5]], "relaxed_in": "r²SCAN", "starting_structure": "a calculated one from the Open Quantum Materials Database"}, "values": {"sites": {"Sc": {"Vzz_1e21_V_per_m2": 3.94, "asymmetry": 0.36, "isotope": "45Sc", "quadrupole_coupling_size_MHz": 21.0, "highest_NQR_line_MHz": 4.43}, "Pt": {"Vzz_1e21_V_per_m2": 24.6, "asymmetry": 0.0, "Vzz_axis": "along c"}, "In": {"Vzz_1e21_V_per_m2": -9.49, "asymmetry": 0.61, "isotope": "115In", "quadrupole_coupling_size_MHz": 177, "highest_NQR_line_MHz": 28.6}}}, "ground_state": {"method": "r²SCAN", "program": "dft", "energy_above_hull_meV_per_atom": 0, "magnetic_order": "none"}, "notes_on_the_results": {"notes": ["By Löwdin's projections in the DFT code, Pt's d orbitals hold 9.03 electrons, and dxy + dx²−y² − (dxz + dyz)/2 − dz² is −0.02, with z along the axis of Vzz. These counts move charge from anions to cations, so they compare only between sites with like neighbours, and to about 0.03 electron. A positive imbalance makes Vzz more positive, but uneven p orbitals, which aren't counted, often outweigh it.", "The gradient at Pt is what is left of large parts that cancel.", "At Sc and In, a coarser mesh of k-points may change the gradient by up to a quarter, or by 0.04 × 10²¹ V/m² where it is small."]}, "run_times": {"this_property": ["r²SCAN single point with electric field gradients (8 atoms, 2,904 k-points): 72 s on 4 vCPUs (Intel Xeon).", "r²SCAN single point with electric field gradients on a coarser k-mesh as a check (8 atoms, 1,539 k-points): 44 s on 4 vCPUs (Intel Xeon).", "r²SCAN single point (8 atoms, 735 k-points): 26 s on 4 vCPUs (AMD EPYC).", "Together these used 9.5 vCPU-minutes."]}}